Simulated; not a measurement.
{"formula": "Hg3GaAsSCl4", "space_group": "P6_3mc", "property": "orbital make-up of the electronic states", "method": {"name": "r²SCAN+rVV10, with Löwdin's projections of the states", "program": "our DFT code", "known_error": "In our tests on 61 crystals, our DFT code and VASP agreed within 0.05 eV on a centre and 1 point on a share nine times in ten, but another choice of orbitals often changes a share by 10 to 60% of itself, and typically moves a centre by 0.1 eV, or by 0.3 for an early metal's d and 0.7 for a metal's p."}, "notes": ["Our DFT code projects the states on free atoms' orbitals, made orthogonal by Löwdin's method, and our own script averages over energy, so counts and shares are approximate.", "A shell's centre is the mean energy of the middle 80% of its filled states, over all its element's atoms, and its marks are the means around their 10% and 90% points. Its count includes its share of the bonds, so a formally empty shell has one too.", "Energies are from the valence-band top, and states are counted down to −17 eV. A shell may have gaps between its marks, so its centre is a mean and needn't be a level. Weight in a distant band can pull a mark far out, and the centre too.", "The shares of the highest filled and the lowest empty state are means over any states that are degenerate with them. Those within 0.3 eV can differ, since a flatter band nearby can outweigh that state.", "The rest of the states lies in shells that aren't named, such as most elements' outer s, or in no orbital, as between the atoms. Most metals' empty p shells aren't projected on, so their neighbours' counts and shares take in part of that weight.", "These states are calculated without spin–orbit coupling, which would split Hg 5d.", "The remaining notes are on the crystal's structure and ground state.", "The gap in r²SCAN+rVV10 is typically 20 to 30% too narrow, by our tests."], "structure": {"cell": {"a": 7.216, "c": 11.918}, "sites": [["Hg", "6c", 0.4983, 0.5017, 0], ["Ga", "2a", 0, 0, 0.1968], ["As", "2b", "1/3", "2/3", 0.8848], ["S", "2b", "1/3", "2/3", 0.6009], ["Cl", "2a", 0, 0, 0.0111], ["Cl", "6c", 0.1671, 0.8329, 0.2489]], "relaxed_in": "r²SCAN+rVV10", "starting_structure": "a calculated one from the Materials Project"}, "values": {"filled_shells": {"Hg 5d": {"electrons_per_atom": 9.9, "centre_eV": -5.86, "lower_mark_eV": -6.7, "upper_mark_eV": -5.2}, "Ga 4s": {"electrons_per_atom": 0.9, "centre_eV": -8.97, "lower_mark_eV": -15.6, "upper_mark_eV": -6.1}, "Ga 4p": {"electrons_per_atom": 1.6, "centre_eV": null, "lower_mark_eV": null, "upper_mark_eV": -3.2}, "As 4s": {"electrons_per_atom": 1.9, "centre_eV": -9.45, "lower_mark_eV": -10.6, "upper_mark_eV": -3.2}, "As 4p": {"electrons_per_atom": 3.7, "centre_eV": -1.45, "lower_mark_eV": -5.4, "upper_mark_eV": -0.2}, "S 3p": {"electrons_per_atom": 4.8, "centre_eV": -2.39, "lower_mark_eV": null, "upper_mark_eV": -0.4}, "Cl 3p": {"electrons_per_atom": 5.5, "centre_eV": -2.55, "lower_mark_eV": -4.6, "upper_mark_eV": -1.6}}, "shares_within_0.3_eV_of_the_valence_band_top_percent": {"As 4p": 43, "S 3p": 33, "As 4s": 5, "Hg 5d": 4, "Cl 3p": 4, "the rest": 11}, "shares_within_0.3_eV_of_the_conduction_band_bottom_percent": {"As 4p": 23, "Ga 4s": 11, "S 3p": 10, "Cl 3p": 7, "Hg 5d": 6, "As 4s": 4, "the rest": 38}, "shares_of_the_highest_filled_state_percent": {"As 4p": 41, "S 3p": 38, "Hg 5d": 6, "As 4s": 4, "Cl 3p": 1, "the rest": 9}, "shares_of_the_lowest_empty_state_percent": {"As 4p": 23, "Ga 4s": 12, "S 3p": 9, "Hg 5d": 7, "Cl 3p": 6, "As 4s": 5, "the rest": 38}}, "ground_state": {"method": "r²SCAN+rVV10", "program": "our DFT code", "energy_above_hull_meV_per_atom": 0, "magnetic_order": "none"}, "notes_on_the_results": {"notes": ["Part of Ga 4p lies far down, among the s bands, which pull its lower mark down to −15.7 eV, and can pull its centre too, which comes out at −8.07 eV, so neither is given as a value.", "Part of S 3p lies far down, among the s bands, which pull its lower mark down to −6.3 eV, so that isn't given as a value.", "The remaining notes are on the crystal's structure and ground state.", "The crystal's relaxation began in space group P3m1 with 20 atoms in the primitive cell, and ended within 0.03 Å of the higher symmetry of space group P6_3mc."]}, "run_times": {"this_property": ["Our DFT code, r²SCAN+rVV10 single point with density of states (20 atoms, 48 k-points, 405-point k-mesh for the density of states): 74 s on 16 vCPUs (Intel Xeon)."]}}